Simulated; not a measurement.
{"formula": "Cr2Ir3B5", "space_group": "Imm2", "property": "relaxed structure and formation energy", "method": {"name": "r²SCAN", "program": "our DFT code", "known_error": "On magnetic metals in our tests, it missed measured formation enthalpies by 0.08 eV per atom and volumes by 2% on average. Its competing phases and elements may have used any of our builds. Put on one zero, their energies agreed within 0.13 meV per atom in nine of ten, but about one magnetic run in fifty ended in another state."}, "notes": ["A learned potential took the relaxation's first steps, and DFT finished it. No distortion of lower symmetry was looked for, except any that an order of spins or orbitals brings, so the crystal may be unstable against one.", "The values with spin–orbit coupling rest on a further run, with no atom moved and the spins started along c. All the others leave it out.", "The hull is built from a list of measured and predicted phases of these elements, in the same method. Most of those were relaxed by a learned potential and then loosely by DFT, which in a few left the potential's cell as it was.", "In our tests the cohesive energies of 22 transition metals missed by 0.4 eV per atom on average, and a compound carries its elements' errors in proportion.", "The states at the Fermi level are averaged over about 0.1 eV.", "A label such as Ir1 counts that element's sites, in the structure's order.", "Our list of phases has no other structure of this formula, so none was compared.", "r²SCAN puts the magnetic metals Cr, Fe and Co too low in energy beside many of their compounds, so one that has been made can seem unstable, most of all where that element is among its competing phases. In our tests, the formation energies of CoSb, Co₂P, Zr₂Co, HfCo₂, FeGe, FeSi and Cr₃Si lay about 0.1 to 0.2 eV per atom above measured ones, but those of Pt's alloys with Cr or Fe (CrPt₃, FePt, FePt₃ and Fe₃Pt) lay about as far below.", "r²SCAN can give a metal moments that are too large, or that the real one lacks, and can choose the wrong order."], "caution": "Some of these results are doubtful; see the notes after them.", "structure": {"cell": {"a": 2.848, "b": 15.294, "c": 4.577}, "sites": [["Cr", "4d", 0, 0.3454, 0], ["Ir", "2a", 0, 0, 0.4876], ["Ir", "4d", 0, 0.0943, -0.0028], ["B", "2b", 0, 0.5, 0.3322], ["B", "4d", 0, 0.2197, 0.2007], ["B", "4d", 0, 0.221, 0.7997]], "relaxed_in": "r²SCAN", "before_relaxation": {"source": "a guess, made by putting other elements into another crystal's structure, and relaxing or resizing it with learned potentials", "space_group": "Imm2", "cell": {"a": 2.823, "b": 15.277, "c": 4.572}, "sites": [["Cr", "4d", 0, 0.3443, 0], ["Ir", "2a", 0, 0, 0.4908], ["Ir", "4d", 0, 0.0948, 0.0008], ["B", "2b", 0, 0.5, 0.3339], ["B", "4d", 0, 0.2202, 0.2043], ["B", "4d", 0, 0.2204, 0.7962]]}}, "values": {"formation_energy_eV_per_atom": -0.283, "energy_above_hull_meV_per_atom": 42, "cohesive_energy_eV_per_atom": 6.21, "band_gap_eV": 0.0, "states_at_fermi_level_per_eV_per_atom": 0.31, "unenhanced_sommerfeld_coefficient_mJ_per_K2_per_mol_of_atoms": 0.73, "density_g_per_cm3": 12.24, "volume_Å3_per_atom": 9.97, "magnetic_order": "antiferromagnetic", "kind_of_order_is_decided_in_this_method": true, "net_moment_μB_per_formula_unit": 0.0, "formation_energy_with_spin_orbit_eV_per_atom": -0.278, "band_gap_with_spin_orbit_eV": 0.0, "states_at_fermi_level_with_spin_orbit_per_eV_per_atom": 0.33, "dimensions_of_bonding": 3, "is_polar": true, "nearest_neighbours_Å": {"B–B": 1.75, "Cr–B": 2.11, "Ir–B": 2.12}, "neighbours": {"Cr": "6 B at 2.11 to 2.22 Å, 6 Ir (2 at 2.76, 2 at 2.84 and 2 at 2.86 Å) and 2 Cr at 2.85 Å [1 more B at 2.81 Å]", "Ir1": "2 B at 2.12 Å (84° apart), 6 Ir (2 at 2.67, 2 at 2.74 and 2 at 2.85 Å) and 4 Cr at 2.76 Å", "Ir2": "4 B (1 at 2.13, 1 at 2.14 and 2 at 2.16 Å), 5 Ir at 2.67 to 2.88 Å and 4 Cr (2 at 2.84 and 2 at 2.86 Å)", "B1": "6 Ir (2 at 2.12 and 4 at 2.16 Å)", "B2": "3 B (2 at 1.75 and 1 at 1.84 Å), 3 Cr (1 at 2.13 and 2 at 2.21 Å) and 1 Ir at 2.13 Å", "B3": "3 B (2 at 1.75 and 1 at 1.84 Å), 3 Cr (1 at 2.11 and 2 at 2.22 Å) and 1 Ir at 2.14 Å"}, "lowest_mixture_of_other_formulas": [{"formula": "IrB", "space_group": "Cmcm", "share_of_atoms": 0.6, "formation_energy_eV_per_atom": -0.26, "structure_is_by_analogy": true}, {"formula": "CrB", "space_group": "I4_1/amd", "share_of_atoms": 0.4, "formation_energy_eV_per_atom": -0.424, "structure_is_from": "the Materials Project"}], "energy_above_that_mixture_meV_per_atom": 42}, "repeats": [{"of": "relaxation and ground state", "report": ["VASP relaxed Cr₂Ir₃B₅ again in r²SCAN, from our DFT code's structure but with its own starting spins, with VASP's own PAW files and energies of the elements. Our DFT code's values are in brackets.", "It has space group Imm2, with a = 2.848 Å (2.848 Å), b = 15.296 Å (15.294 Å), c = 4.578 Å (4.577 Å), and no atom shifted by more than 0.001 Å within the cell.", "Formation energy: −0.285 eV per atom (−0.283).", "Volume: 9.97 Å³ per atom (9.97).", "Gap: 0.00 eV (0.00).", "Net moment: 0.00 μB per formula unit (0.00).", "Largest site moment: 1.33 μB (1.32).", "Magnetism: antiferromagnetic, with no net moment. Spins are opposed in all of the Cr–Cr pairs at 2.85 Å and in half at 3.97 Å. The spins form alternating (101) layers, 2.4 Å apart. The moments within atomic spheres, whose radii are about 0.4 of each atom's shortest bond and so grow with it, are Cr ±1.33 μB.", "This is the lowest state found from 17 collinear starts. On the structure relaxed from parallel spins, rougher runs with fewer k-points give the states these energies in meV per Cr, by the share of Cr–Cr pairs that are opposed: this order (all at 2.84 Å, half at 3.94 Å, all at 4.57 Å and none at 4.75 Å), −79; all at 2.84 Å, half at 3.94 Å, none at 4.57 Å and none at 4.75 Å, −68; all at 2.84 Å, half at 3.94 Å, none at 4.57 Å and all at 4.75 Å, −65; all at 2.84 Å, half at 3.94 Å, all at 4.57 Å and all at 4.75 Å, −62; parallel (0.8 μB on Cr), 0. With each relaxed and with the full k-points, this state lies 89 meV per Cr below parallel spins. The list leaves out further states, from −6.8 up.", "This order strains the crystal by up to 0.2%, which is averaged out in the structure above."], "run_times": {"this_calculation": ["The learned potential PET-OMat, finite-difference Hessian to precondition DFT's relaxation, 9 runs: from 8 s (10 atoms) to 13 s (20 atoms) on 4 vCPUs, summing to 91 s."]}}], "notes_on_the_results": {"notes": ["The formation energy is relative to antiferromagnetic bcc Cr, fcc Ir and α-rhombohedral B.", "The relaxed crystal is itself among the listed phases, one built by analogy with a form of W₂Ir₃B₅.", "In its magnetic order, a distortion strains the crystal by up to 0.2%, which is averaged out in the structure that is given."]}, "run_times": {"relaxation_and_ground_state": ["The learned potential PET-OMat, first guess at the structure, which DFT may not use (10 atoms): 8 s on 4 vCPUs (AMD EPYC).", "Our DFT code, r²SCAN single point, 9 runs (10 atoms): from 10 s (336 k-points, light settings) to 35 s (400 k-points, spin-polarised, light settings) on 4 vCPUs, summing to 3.1 min.", "Our DFT code, r²SCAN single point, 24 runs (spin-polarised): from 10 s (10 atoms, 480 k-points, light settings) to 86 s (20 atoms, 480 k-points) on 16 vCPUs, summing to 12 min.", "Our DFT code, r²SCAN relaxation, 8 runs (spin-polarised): from 17 s (10 atoms, 400 k-points, 6 steps) to 54 s (20 atoms, 192 k-points, 7 steps) on 16 vCPUs (AMD EPYC), summing to 4.6 min.", "Our DFT code, r²SCAN single point with band energies (20 atoms, 540 k-points, bands at 330 k-points, spin-polarised): 81 s on 16 vCPUs (AMD EPYC).", "Our DFT code, r²SCAN single point with density of states (20 atoms, 100 k-points, 800-point k-mesh for the density of states, spin-polarised): 45 s on 16 vCPUs (AMD EPYC).", "Our DFT code, r²SCAN+SOC single point with density of states (20 atoms, 100 k-points, 800-point k-mesh for the density of states): 98 s on 16 vCPUs (AMD EPYC).", "Together these used 5.7 vCPU-hours."]}}